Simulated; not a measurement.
{"material": "amorphous Ta₀.₉Be₀.₁O₂.₃₅ on GaN", "family": "amorphous insulators on GaN and silicon carbide", "design": {"channel": "GaN", "host": "Ta", "guest": "Be", "share": 0.1, "nitrogen": 0}, "what": "one cell of amorphous Ta₀.₉Be₀.₁O₂.₃₅", "formula": "Be3Ta26O68", "method": "Quenched from the melt with the learned potential PET-MAD, which also gave the vibrations, and relaxed with its cell in r²SCAN (our DFT code). The gap with vibrations is from one snapshot, so its difference from the gap at rest is noisy. A gap is at Γ. It passes over one filled level for every 20 anions, and up to as many empty ones that are spread over fewer than ten atoms. The optical permittivity is from r²SCAN in VASP.", "check_against_measurements": {"summary": "Barriers for holes were compared with 18 photoemission values from three groups, mostly of simple oxides on GaN. A change of insulator within one group's values was 0.63 eV off, against 1.03 eV for predicting no change, but among the metal oxides alone it was hardly better than predicting no change. Barriers for electrons failed the same check (1.6 eV off, no better than no change), and oxynitrides, the interface's own dipole and the other properties are unchecked.", "properties": {"barrier for holes": {"bar": "missed, with an error in a change of 0.63 eV, where 0.5 was allowed and predicting no change gives 1.03", "least_change_taken_as_resolved": "0.65 eV"}}, "failed": {"barrier for electrons": "an error in a change of 1.63 eV, against a bar of 0.50 and 1.60 for predicting no change"}}, "known_limit": "Against 12 measured cases on GaN and SiC, ten of this method's conduction edges were within about 0.8 eV, as often high as low. MgO's was about 3 eV too low, and that of an oxide of Al and Ti 1.5 eV too high. So a change in the barrier for electrons between insulators was no better than predicting none.", "caveats": ["By our own rule, a cell is partly crystallised if its cations' strongest Bragg peak is over half a perfect crystal's. Glassy ones have 0.15 to 0.4 of it, and some lie between.", "The hybrid's gaps of these glasses can miss those of real films by about 2 eV either way. Silica's is 9.9 eV against a measured 8.9 (Afanas'ev and Stesmans, 2000), and MgO's barriers on GaN are 2.3 eV for holes and 0.1 for electrons, against a measured 1.2 and 2.8 (Supardan and colleagues, 2019)."], "quench_ps": 13.8, "partly_crystallised": false, "density_g_cm3": 6.526, "optical_permittivity_zz": 3.636, "gap_ev": {"r2scan": 4.034, "hse06": 5.094, "dielectric_dependent_pbe0": 6.095, "dielectric_dependent_pbe0_with_vibrations": 5.636}, "cations": {"Be": {"anions_around": 3.333, "median_bond_angstrom": 1.566}, "Ta": {"anions_around": 5.577, "median_bond_angstrom": 1.945}}, "largest_force_left_ev_angstrom": 0.048, "structure_from_learned_potential": {"lattice_angstrom": [[11.412, 0.0, 0.0], [0.0, 11.412, 0.0], [0.0, 0.0, 11.412]], "sites_fractional": [["O", 0.4496, 0.9742, 0.8994], ["O", 0.3344, 0.8605, 0.0825], ["O", 0.0987, 0.7447, 0.4367], ["O", 0.6069, 0.8938, 0.0677], ["Ta", 0.4608, 0.623, 0.4542], ["O", 0.3802, 0.7594, 0.8439], ["O", 0.7062, 0.3516, 0.6543], ["Ta", 0.4517, 0.1058, 0.3758], ["Ta", 0.9841, 0.6267, 0.9625], ["O", 0.0304, 0.6744, 0.1359], ["O", 0.8175, 0.2484, 0.0421], ["Ta", 0.1485, 0.1341, 0.5134], ["O", 0.7414, 0.9827, 0.5172], ["O", 0.2798, 0.2187, 0.1155], ["O", 0.732, 0.4281, 0.9052], ["Be", 0.8111, 0.2748, 0.6972], ["O", 0.3002, 0.5471, 0.4633], ["O", 0.0342, 0.2041, 0.1104], ["Ta", 0.1539, 0.3017, 0.0681], ["O", 0.0058, 0.5437, 0.3229], ["O", 0.3692, 0.4265, 0.1775], ["O", 0.7806, 0.0066, 0.9872], ["Ta", 0.211, 0.7613, 0.1222], ["O", 0.5203, 0.53, 0.573], ["Ta", 0.5132, 0.8618, 0.8037], ["Ta", 0.4498, 0.2951, 0.1208], ["O", 0.9711, 0.9597, 0.6818], ["O", 0.8325, 0.6741, 0.9084], ["Ta", 0.7609, 0.4115, 0.08], ["O", 0.4775, 0.8185, 0.6448], ["O", 0.357, 0.7679, 0.4345], ["O", 0.5906, 0.7369, 0.4559], ["O", 0.9667, 0.8455, 0.995], ["Be", 0.0199, 0.5343, 0.1836], ["Ta", 0.2461, 0.411, 0.5386], ["Ta", 0.754, 0.8419, 0.9797], ["O", 0.6309, 0.9572, 0.7142], ["O", 0.6947, 0.5528, 0.1489], ["Ta", 0.6051, 0.8731, 0.5434], ["O", 0.0303, 0.5126, 0.862], ["O", 0.1603, 0.6944, 0.9726], ["Ta", 0.0167, 0.9162, 0.8382], ["Ta", 0.9506, 0.8435, 0.1818], ["Ta", 0.558, 0.3319, 0.5504], ["Ta", 0.0755, 0.3543, 0.7497], ["O", 0.9956, 0.0676, 0.912], ["O", 0.7882, 0.5994, 0.3973], ["O", 0.3974, 0.3395, 0.5148], ["O", 0.0169, 0.7342, 0.7977], ["O", 0.8325, 0.8725, 0.815], ["O", 0.2728, 0.5558, 0.8275], ["O", 0.9207, 0.5013, 0.0718], ["O", 0.5994, 0.3552, 0.0862], ["O", 0.7637, 0.7986, 0.6219], ["O", 0.9083, 0.7931, 0.3323], ["Ta", 0.2305, 0.7164, 0.8141], ["Ta", 0.4685, 0.9767, 0.0776], ["O", 0.9165, 0.0054, 0.1758], ["O", 0.7864, 0.3802, 0.2438], ["Ta", 0.3847, 0.4293, 0.8205], ["O", 0.5119, 0.3525, 0.7291], ["O", 0.7404, 0.5858, 0.7133], ["O", 0.483, 0.2338, 0.2741], ["O", 0.1195, 0.8683, 0.2072], ["O", 0.1716, 0.2991, 0.4502], ["O", 0.3838, 0.3473, 0.9554], ["O", 0.2996, 0.1164, 0.4193], ["O", 0.1403, 0.4527, 0.1477], ["O", 0.6419, 0.3885, 0.4229], ["O", 0.4901, 0.1362, 0.0566], ["O", 0.5142, 0.5387, 0.8411], ["O", 0.8003, 0.1431, 0.7027], ["O", 0.176, 0.8879, 0.8337], ["O", 0.8015, 0.7821, 0.1253], ["O", 0.1399, 0.3103, 0.9049], ["O", 0.2795, 0.3634, 0.7053], ["Ta", 0.8533, 0.7053, 0.7201], ["Ta", 0.2228, 0.8108, 0.513], ["O", 0.0235, 0.0995, 0.4363], ["O", 0.1056, 0.2117, 0.661], ["O", 0.2227, 0.7213, 0.6484], ["Ta", 0.6916, 0.5035, 0.3097], ["O", 0.1031, 0.4585, 0.623], ["Ta", 0.9017, 0.1105, 0.0443], ["Ta", 0.8004, 0.9886, 0.6689], ["O", 0.5097, 0.9669, 0.4565], ["Be", 0.266, 0.5055, 0.1882], ["O", 0.9186, 0.3347, 0.747], ["O", 0.6306, 0.7778, 0.8786], ["O", 0.271, 0.6404, 0.2055], ["O", 0.526, 0.5576, 0.3227], ["Ta", 0.6483, 0.4657, 0.7755], ["O", 0.4488, 0.0031, 0.2422], ["O", 0.1996, 0.967, 0.5518], ["O", 0.9387, 0.6463, 0.5891], ["Ta", 0.9485, 0.6564, 0.4204], ["O", 0.5552, 0.1783, 0.4999]]}, "structure_after_r2scan": {"lattice_angstrom": [[11.511, 0.118, 0.071], [0.118, 11.215, -0.282], [0.071, -0.282, 11.481]], "sites_fractional": [["O", 0.4638, 0.9602, 0.8965], ["O", 0.3302, 0.8648, 0.0796], ["O", 0.1024, 0.7395, 0.4184], ["O", 0.6051, 0.881, 0.0641], ["Ta", 0.4739, 0.6326, 0.49], ["O", 0.372, 0.7665, 0.8096], ["O", 0.7104, 0.346, 0.66], ["Ta", 0.4593, 0.1048, 0.3739], ["Ta", 0.9814, 0.6319, 0.9642], ["O", 0.0283, 0.6801, 0.1338], ["O", 0.8073, 0.2563, 0.0383], ["Ta", 0.1529, 0.1378, 0.5026], ["O", 0.7503, 0.979, 0.5154], ["O", 0.2742, 0.2193, 0.1135], ["O", 0.7188, 0.4401, 0.9058], ["Be", 0.8121, 0.2715, 0.7088], ["O", 0.3187, 0.5564, 0.5093], ["O", 0.0249, 0.2077, 0.1126], ["Ta", 0.1467, 0.298, 0.0661], ["O", 0.0009, 0.5416, 0.3124], ["O", 0.3588, 0.4295, 0.1878], ["O", 0.7737, 0.0062, 0.9917], ["Ta", 0.2049, 0.7681, 0.1183], ["O", 0.5479, 0.5275, 0.5938], ["Ta", 0.5197, 0.8466, 0.7891], ["Ta", 0.4426, 0.2971, 0.1255], ["O", 0.9687, 0.9537, 0.6834], ["O", 0.833, 0.6744, 0.9043], ["Ta", 0.7455, 0.4248, 0.0797], ["O", 0.51, 0.7726, 0.6248], ["O", 0.3623, 0.7668, 0.4442], ["O", 0.6053, 0.7359, 0.4294], ["O", 0.9611, 0.8458, 0.9943], ["Be", 0.0123, 0.5384, 0.1749], ["Ta", 0.2596, 0.4101, 0.5554], ["Ta", 0.7523, 0.8389, 0.9789], ["O", 0.6253, 0.9492, 0.7021], ["O", 0.6779, 0.5637, 0.1622], ["Ta", 0.6171, 0.8703, 0.5275], ["O", 0.0355, 0.5093, 0.8677], ["O", 0.1595, 0.6987, 0.9688], ["Ta", 0.0105, 0.9176, 0.8412], ["Ta", 0.942, 0.8522, 0.1865], ["Ta", 0.5731, 0.3294, 0.5509], ["Ta", 0.0766, 0.3511, 0.7545], ["O", 0.9837, 0.0722, 0.9156], ["O", 0.7921, 0.5991, 0.4038], ["O", 0.4117, 0.3384, 0.5223], ["O", 0.0179, 0.7306, 0.7986], ["O", 0.8286, 0.8706, 0.8129], ["O", 0.2737, 0.5582, 0.8174], ["O", 0.9089, 0.5108, 0.0702], ["O", 0.5902, 0.3585, 0.0887], ["O", 0.774, 0.7921, 0.6142], ["O", 0.9047, 0.7991, 0.3343], ["Ta", 0.2214, 0.7181, 0.8057], ["Ta", 0.4675, 0.9695, 0.0742], ["O", 0.8997, 0.0145, 0.1821], ["O", 0.7785, 0.3874, 0.2381], ["Ta", 0.3874, 0.4275, 0.8255], ["O", 0.5168, 0.3507, 0.7346], ["O", 0.754, 0.5794, 0.7098], ["O", 0.4775, 0.2347, 0.2737], ["O", 0.1091, 0.882, 0.1996], ["O", 0.1864, 0.3058, 0.4535], ["O", 0.3809, 0.354, 0.9615], ["O", 0.3068, 0.1119, 0.4139], ["O", 0.1349, 0.4581, 0.1372], ["O", 0.657, 0.3852, 0.4275], ["O", 0.4814, 0.1315, 0.0577], ["O", 0.5074, 0.5477, 0.8428], ["O", 0.7956, 0.1382, 0.7183], ["O", 0.1688, 0.8931, 0.842], ["O", 0.801, 0.7841, 0.1232], ["O", 0.1379, 0.2974, 0.9038], ["O", 0.2858, 0.3502, 0.713], ["Ta", 0.8606, 0.7001, 0.7134], ["Ta", 0.218, 0.807, 0.5059], ["O", 0.0309, 0.1101, 0.4216], ["O", 0.1077, 0.2087, 0.6548], ["O", 0.1998, 0.7316, 0.6446], ["Ta", 0.6857, 0.5101, 0.3203], ["O", 0.1127, 0.4579, 0.637], ["Ta", 0.8904, 0.1171, 0.0499], ["Ta", 0.8003, 0.9825, 0.6706], ["O", 0.5064, 0.9648, 0.4657], ["Be", 0.2555, 0.5119, 0.1863], ["O", 0.921, 0.3316, 0.7514], ["O", 0.6318, 0.7693, 0.869], ["O", 0.2613, 0.649, 0.2033], ["O", 0.5187, 0.5454, 0.3551], ["Ta", 0.6432, 0.4758, 0.7719], ["O", 0.4674, 0.9964, 0.2414], ["O", 0.195, 0.9683, 0.5409], ["O", 0.9523, 0.6424, 0.5823], ["Ta", 0.9493, 0.6587, 0.4152], ["O", 0.5726, 0.1746, 0.4874]]}, "run_times": ["r²SCAN and HSE06 on the channel's crystal in our DFT code (4 atoms): 11 s on 16 vCPUs (Intel Xeon).", "melt, quench and vibrations of the glass with PET-MAD, 6 runs (97 atoms): 1,395 to 1,918 s each on 4 vCPUs (AMD EPYC).", "r²SCAN relaxation of the glass in our DFT code, 6 runs (97 atoms): 263 to 558 s each on 16 vCPUs (AMD EPYC, Intel Xeon).", "levels of the glass in our DFT code, once with HSE06 and twice with dielectric-dependent PBE0, 6 runs (97 atoms): 185 to 330 s each on 16 vCPUs (AMD EPYC).", "melt and quench of the insulator on the channel with PET-MAD, 10 runs (281 atoms): 1,075 to 1,841 s each on 16 vCPUs (AMD EPYC).", "r²SCAN relaxation of the stack in our DFT code, 10 runs (371 atoms): 356 to 1,646 s each on 16 vCPUs (Intel Xeon)."]}